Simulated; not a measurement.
{"material": "MgAg on H-terminated diamond(001)", "family": "contacts to diamond", "design": {"semiconductor": "diamond", "face": "(001)", "contact": "MgAg", "termination": "H"}, "name": "MgAg on H-terminated diamond(001)", "semiconductor": "diamond", "semiconductor_face": "(001)", "contact": "MgAg", "contact_structure": "relaxed from COD 1509456", "contact_space_group": "Pm-3m", "spin": "none, so any magnetic order is left out", "terminating_element": "H", "segregated_element": null, "method": "Periodic cells of alternating semiconductor and contact, each with two interfaces and its own orientation of the contact, which takes the strain. The learned potential PET-MAD chose each cell's endings and arrangement. Our DFT code then relaxed all but the semiconductor's middle in r²SCAN (PAW, 480 eV). A barrier joins r²SCAN's Fermi level to the bulk's HSE06 band edges through the electrostatic potential in that middle, with spin–orbit coupling in the valence edge. It and the interface energy are means of the cell's two interfaces. The interface energy is against the bulk semiconductor and the strained contact, whose strain energy is the learned potential's, at the chemical potentials given, which are in the middle of any range that is left free, and against the pure element for any added atoms. That with no reservoir has each cell at the potentials that favour it least, of those that the two crystals allow. A relaxation has settled once its forces are under 0.12 eV/Å and the next step promises under 0.03 eV, or once they are under 0.35 eV/Å and two steps have gained under 0.03 eV.", "check_against_measurements": {"summary": "This method failed its comparison with measurements on such contacts. Against published hole barriers of 38 contacts on bare or terminated diamond, it was 0.62 eV off (root mean square), and 0.31 eV too high on average. The difference between two contacts or terminations was 0.66 eV off, which ties with the 0.67 eV of predicting none. Compounds and interface energies are unchecked. That comparison came before terminated faces were made to keep their order, and a rerun of most of those cases was no better. The calculated gap is 5.30 eV, against a measured 5.47 (as quoted by Baumann and Nemanich, Journal of Applied Physics 83, 2072, 1998). So these values are this method's, and aren't known to be a real contact's.", "properties": {}}, "notes": ["with one cell, the barrier is that of the arrangement found, and another search could give a different one", "every interface is clean and at 0 K; the search lets the outer 3 to 4 Å of each crystal mix, which for a reactive metal can take up most or all of the contact, as that may be only 11 Å thick", "the search is short and can miss the lowest arrangement, and the barriers have no image lowering or band bending", "the k-mesh is shifted to leave out the zone's centre, so states at a band's very edge aren't sampled; a negative barrier means that the Fermi level lies in the band, and its size is rough", "VASP supplied the band edges' small steps from the k-mesh to the true extrema, and the spin–orbit shift", "each face has one terminating atom for each of its outer atoms, and the search favoured arrangements that keep that layer on it under the contact"], "electron_barrier_eV": 4.49, "hole_barrier_eV": 0.81, "hse06_band_gap_eV": 5.3, "interface_energy_J_per_m2": 1.07, "interface_energy_with_no_reservoir_J_per_m2": 1.24, "values_are": "means over the cells", "cells_without_a_result": 0, "barrier_standard_error_eV": 0.14, "barrier_standard_error_is": "from the 0.14 eV by which such a contact's cells usually scatter", "chemical_potentials_against_the_elements_eV": {"C": 0.0, "Mg": -0.21, "Ag": -0.21}, "cells": [{"contact_face": "(100)", "contact_strains_percent": [-3.6, -3.6], "area_angstrom2": 50.7, "formula": "C184H16Ag20Mg25", "electron_barrier_eV": 4.49, "hole_barrier_eV": 0.81, "interface_energy_J_per_m2": 1.07, "k_mesh": [4, 4, 1], "largest_force_eV_per_angstrom": 0.285, "relaxation_settled": true, "thickest_mixed_layer_angstrom": 0.0, "contact_atoms": 45, "contact_atoms_over_3.6_angstrom_from_the_semiconductors": 45, "structure_from_the_learned_potential": {"lattice_angstrom": [[5.035, 5.035, 0.0], [-5.035, 5.035, 0.0], [-1.177, -1.758, 42.213]], "species": ["Ag", "Ag", "Ag", "Ag", "Ag", "Mg", "Mg", "Mg", "Mg", "Mg", "H", "H", "H", "H", "H", "H", "H", "H", "C", "C", "C", "C", "C", "C", "C", "C", "C", "C", "C", "C", "C", "C", "C", "C", "C", "C", "C", "C", "C", "C", "C", "C", "C", "C", "C", "C", "C", "C", "C", "C", "C", "C", "C", "C", "C", "C", "C", "C", "C", "C", "C", "C", "C", "C", "C", "C", "C", "C", "C", "C", "C", "C", "C", "C", "C", "C", "C", "C", "C", "C", "C", "C", "C", "C", "C", "C", "C", "C", "C", "C", "C", "C", "C", "C", "C", "C", "C", "C", "C", "C", "C", "C", "C", "C", "C", "C", "C", "C", "C", "C", "C", "C", "C", "C", "C", "C", "C", "C", "C", "C", "C", "C", "C", "C", "C", "C", "C", "C", "C", "C", "C", "C", "C", "C", "C", "C", "C", "C", "C", "C", "C", "C", "C", "C", "C", "C", "C", "C", "C", "C", "C", "C", "C", "C", "C", "C", "C", "C", "C", "C", "C", "C", "C", "C", "C", "C", "C", "C", "C", "C", "C", "C", "C", "C", "C", "C", "C", "C", "C", "C", "C", "C", "C", "C", "C", "C", "C", "C", "C", "C", "C", "C", "C", "C", "C", "C", "C", "C", "C", "C", "C", "C", "H", "H", "H", "H", "H", "H", "H", "H", "Mg", "Mg", "Mg", "Mg", "Mg", "Ag", "Ag", "Ag", "Ag", "Ag", "Mg", "Mg", "Mg", "Mg", "Mg", "Ag", "Ag", "Ag", "Ag", "Ag", "Mg", "Mg", "Mg", "Mg", "Mg", "Ag", "Ag", "Ag", "Ag", "Ag", "Mg", "Mg", "Mg", "Mg", "Mg"], "cartesian_positions_angstrom": [[-0.021, 3.811, -15.789], [-2.036, 7.842, -15.789], [0.984, 6.833, -15.789], [4.009, 5.823, -15.787], [-3.046, 4.817, -15.787], [-1.032, 5.822, -14.125], [1.99, 4.821, -14.122], [-2.031, 2.799, -14.123], [0.989, 1.801, -14.12], [-0.021, 8.843, -14.12], [0.006, 8.82, -10.718], [-0.004, 1.233, -10.73], [0.004, 3.79, -10.72], [2.527, 3.794, -10.718], [-2.512, 6.28, -10.718], [2.528, 6.287, -10.717], [0.002, 6.273, -10.717], [-2.512, 3.793, -10.717], [0.002, 0.806, -9.722], [0.007, 9.26, -9.718], [2.525, 4.228, -9.714], [0.005, 4.226, -9.717], [0.006, 5.842, -9.711], [-2.514, 5.841, -9.716], [2.527, 5.845, -9.716], [-2.511, 4.226, -9.713], [1.267, 6.2, -8.906], [-3.776, 6.196, -8.909], [1.265, 3.87, -8.908], [3.785, 6.201, -8.906], [3.783, 3.868, -8.908], [-3.771, 3.872, -8.905], [-1.253, 3.868, -8.908], [-1.255, 6.197, -8.908], [1.263, 7.553, -8.093], [1.266, 2.516, -8.096], [-1.256, 2.517, -8.095], [-1.254, 7.551, -8.098], [-3.772, 5.036, -7.915], [1.26, 5.033, -7.918], [3.779, 5.032, -7.919], [-1.256, 5.032, -7.918], [0.005, 2.516, -7.168], [-2.512, 2.516, -7.168], [0.002, 7.556, -7.166], [2.526, 2.519, -7.166], [0.003, 5.036, -7.067], [-5.032, 5.037, -7.069], [-2.516, 5.036, -7.067], [2.52, 5.038, -7.069], [0.005, 6.309, -6.228], [0.003, 3.763, -6.228], [0.0, 8.802, -6.226], [0.004, 1.271, -6.225], [-2.511, 6.307, -6.226], [2.522, 6.309, -6.226], [-2.513, 3.763, -6.229], [2.518, 3.766, -6.227], [1.264, 6.309, -5.339], [1.26, 3.764, -5.339], [-1.257, 8.8, -5.338], [-1.251, 6.31, -5.34], [-1.256, 3.767, -5.34], [-1.254, 1.275, -5.337], [1.264, 1.273, -5.338], [1.262, 8.801, -5.342], [-3.774, 5.036, -4.454], [-1.26, 5.039, -4.455], [1.258, 5.036, -4.455], [3.776, 5.036, -4.453], [-1.259, 2.522, -4.445], [1.259, 7.555, -4.446], [1.259, 2.52, -4.446], [-1.259, 7.554, -4.446], [0.0, 0.0, -3.561], [0.0, 2.518, -3.561], [-2.518, 2.518, -3.561], [-2.518, 5.036, -3.561], [2.518, 2.518, -3.561], [2.518, 5.036, -3.561], [0.0, 5.036, -3.561], [0.0, 7.553, -3.561], [0.0, 1.259, -2.67], [0.0, 3.777, -2.67], [-2.518, 3.777, -2.67], [-2.518, 6.294, -2.67], [2.518, 3.777, -2.67], [2.518, 6.294, -2.67], [0.0, 6.294, -2.67], [0.0, 8.812, -2.67], [-3.777, 3.777, -1.78], [1.259, 1.259, -1.78], [-1.259, 1.259, -1.78], [-1.259, 3.777, -1.78], [-1.259, 6.294, -1.78], [3.777, 3.777, -1.78], [1.259, 3.777, -1.78], [1.259, 6.294, -1.78], [-3.777, 5.036, -0.89], [1.259, 2.518, -0.89], [-1.259, 2.518, -0.89], [-1.259, 5.036, -0.89], [-1.259, 7.553, -0.89], [3.777, 5.036, -0.89], [1.259, 5.036, -0.89], [1.259, 7.553, -0.89], [-2.518, 2.518, 0.0], [-2.518, 5.036, 0.0], [0.0, 0.0, 0.0], [0.0, 2.518, 0.0], [0.0, 5.036, 0.0], [0.0, 7.553, 0.0], [2.518, 2.518, 0.0], [2.518, 5.036, 0.0], [-2.518, 3.777, 0.89], [-2.518, 6.294, 0.89], [0.0, 1.259, 0.89], [0.0, 3.777, 0.89], [0.0, 6.294, 0.89], [0.0, 8.812, 0.89], [2.518, 3.777, 0.89], [2.518, 6.294, 0.89], [-1.259, 1.259, 1.78], [-1.259, 3.777, 1.78], [-3.777, 3.777, 1.78], [1.259, 1.259, 1.78], [1.259, 3.777, 1.78], [1.259, 6.294, 1.78], [-1.259, 6.294, 1.78], [3.777, 3.777, 1.78], [-1.259, 2.518, 2.67], [-1.259, 5.036, 2.67], [-3.777, 5.036, 2.67], [1.259, 2.518, 2.67], [1.259, 5.036, 2.67], [1.259, 7.553, 2.67], [-1.259, 7.553, 2.67], [3.777, 5.036, 2.67], [0.0, 0.0, 3.561], [0.0, 2.518, 3.561], [-2.518, 2.518, 3.561], [-2.518, 5.036, 3.561], [2.518, 2.518, 3.561], [2.518, 5.036, 3.561], [0.0, 5.036, 3.561], [0.0, 7.553, 3.561], [-2.517, 6.294, 4.446], [2.517, 6.294, 4.45], [2.514, 3.776, 4.446], [-2.521, 3.777, 4.445], [-0.003, 8.814, 4.455], [-0.0, 1.257, 4.455], [0.003, 6.296, 4.457], [0.001, 3.775, 4.455], [3.764, 6.296, 5.344], [1.273, 6.296, 5.344], [-1.272, 6.293, 5.341], [3.76, 3.78, 5.338], [-3.762, 6.295, 5.341], [-1.275, 3.777, 5.337], [-3.767, 3.778, 5.335], [1.272, 3.776, 5.342], [1.274, 5.035, 6.232], [-3.766, 5.034, 6.23], [-1.279, 2.521, 6.232], [1.274, 7.558, 6.228], [-1.27, 7.555, 6.228], [1.272, 2.518, 6.229], [-1.277, 5.033, 6.231], [3.764, 5.036, 6.23], [-0.002, 2.52, 7.065], [-0.002, 5.034, 7.069], [0.002, 7.555, 7.07], [-5.038, 5.034, 7.076], [-2.517, 7.556, 7.169], [2.513, 7.554, 7.175], [-2.524, 5.036, 7.176], [2.523, 5.032, 7.173], [0.001, 6.294, 7.916], [-0.006, 1.263, 7.919], [-0.0, 8.81, 7.924], [-0.001, 3.777, 7.921], [2.515, 3.775, 8.101], [-2.519, 6.299, 8.099], [2.516, 6.294, 8.094], [-2.517, 3.776, 8.101], [-1.168, 8.812, 8.91], [-1.17, 1.26, 8.908], [1.165, 6.303, 8.906], [-1.164, 6.298, 8.906], [1.162, 3.776, 8.911], [-1.166, 3.775, 8.91], [1.16, 1.256, 8.907], [1.163, 8.813, 8.911], [4.219, 5.037, 9.719], [-4.235, 5.034, 9.721], [0.807, 2.515, 9.718], [-0.813, 5.037, 9.714], [0.806, 7.557, 9.728], [0.806, 5.04, 9.715], [-0.813, 2.517, 9.721], [-0.813, 7.554, 9.719], [3.792, 5.037, 10.726], [1.245, 2.516, 10.72], [-1.249, 5.038, 10.717], [-3.807, 5.033, 10.726], [1.234, 7.56, 10.734], [-1.244, 2.52, 10.726], [-1.246, 7.553, 10.722], [1.242, 5.039, 10.717], [-2.208, 4.072, 14.219], [1.824, 6.087, 14.225], [-1.203, 7.096, 14.233], [4.842, 5.081, 14.235], [0.814, 3.067, 14.237], [-0.194, 5.082, 15.889], [0.816, 8.101, 15.89], [-1.202, 2.061, 15.892], [-3.213, 6.086, 15.894], [2.828, 4.076, 15.897], [0.814, 3.065, 17.666], [4.844, 5.079, 17.666], [-1.198, 7.093, 17.665], [-2.206, 4.072, 17.665], [1.821, 6.087, 17.666], [2.828, 4.072, 19.41], [-3.214, 6.086, 19.412], [0.814, 8.1, 19.413], [-0.193, 5.079, 19.413], [-1.201, 2.058, 19.412], [0.816, 3.062, 21.16], [4.844, 5.077, 21.16], [-1.199, 7.091, 21.16], [-2.206, 4.07, 21.161], [1.823, 6.083, 21.16], [2.829, 4.069, 22.906], [-3.214, 6.083, 22.906], [0.814, 8.097, 22.906], [-0.192, 5.076, 22.906], [-1.199, 2.054, 22.906], [0.816, 3.061, 24.654], [4.845, 5.075, 24.655], [-1.198, 7.088, 24.654], [-2.206, 4.067, 24.654], [1.824, 6.081, 24.655]]}, "structure_relaxed_in_r2scan": {"lattice_angstrom": [[5.035, 5.035, 0.0], [-5.035, 5.035, 0.0], [-1.18, -1.757, 41.921]], "species": ["Ag", "Ag", "Ag", "Ag", "Ag", "Mg", "Mg", "Mg", "Mg", "Mg", "H", "H", "H", "H", "H", "H", "H", "H", "C", "C", "C", "C", "C", "C", "C", "C", "C", "C", "C", "C", "C", "C", "C", "C", "C", "C", "C", "C", "C", "C", "C", "C", "C", "C", "C", "C", "C", "C", "C", "C", "C", "C", "C", "C", "C", "C", "C", "C", "C", "C", "C", "C", "C", "C", "C", "C", "C", "C", "C", "C", "C", "C", "C", "C", "C", "C", "C", "C", "C", "C", "C", "C", "C", "C", "C", "C", "C", "C", "C", "C", "C", "C", "C", "C", "C", "C", "C", "C", "C", "C", "C", "C", "C", "C", "C", "C", "C", "C", "C", "C", "C", "C", "C", "C", "C", "C", "C", "C", "C", "C", "C", "C", "C", "C", "C", "C", "C", "C", "C", "C", "C", "C", "C", "C", "C", "C", "C", "C", "C", "C", "C", "C", "C", "C", "C", "C", "C", "C", "C", "C", "C", "C", "C", "C", "C", "C", "C", "C", "C", "C", "C", "C", "C", "C", "C", "C", "C", "C", "C", "C", "C", "C", "C", "C", "C", "C", "C", "C", "C", "C", "C", "C", "C", "C", "C", "C", "C", "C", "C", "C", "C", "C", "C", "C", "C", "C", "C", "C", "C", "C", "C", "C", "H", "H", "H", "H", "H", "H", "H", "H", "Mg", "Mg", "Mg", "Mg", "Mg", "Ag", "Ag", "Ag", "Ag", "Ag", "Mg", "Mg", "Mg", "Mg", "Mg", "Ag", "Ag", "Ag", "Ag", "Ag", "Mg", "Mg", "Mg", "Mg", "Mg", "Ag", "Ag", "Ag", "Ag", "Ag", "Mg", "Mg", "Mg", "Mg", "Mg"], "cartesian_positions_angstrom": [[-0.02, 3.815, -15.688], [-2.034, 7.843, -15.687], [0.986, 6.833, -15.687], [4.008, 5.826, -15.688], [-3.042, 4.821, -15.688], [-1.029, 5.828, -14.062], [1.994, 4.82, -14.061], [-2.034, 2.806, -14.065], [0.986, 1.8, -14.064], [-0.019, 8.848, -14.062], [-0.0, 8.839, -10.729], [0.008, 1.239, -10.732], [0.008, 3.811, -10.728], [2.518, 3.794, -10.725], [-2.518, 6.271, -10.736], [2.515, 6.266, -10.739], [0.011, 6.276, -10.739], [-2.523, 3.805, -10.727], [0.001, 0.81, -9.725], [0.0, 9.262, -9.719], [2.518, 4.227, -9.719], [0.005, 4.228, -9.717], [0.003, 5.85, -9.73], [-2.519, 5.848, -9.726], [2.515, 5.847, -9.728], [-2.52, 4.228, -9.717], [1.26, 6.205, -8.915], [-3.778, 6.204, -8.914], [1.262, 3.863, -8.908], [3.775, 6.203, -8.919], [3.778, 3.866, -8.912], [-3.779, 3.862, -8.912], [-1.258, 3.866, -8.913], [-1.258, 6.202, -8.918], [1.259, 7.551, -8.108], [1.259, 2.514, -8.106], [-1.258, 2.515, -8.107], [-1.257, 7.55, -8.107], [-3.774, 5.034, -7.92], [1.262, 5.037, -7.922], [3.78, 5.038, -7.923], [-1.254, 5.037, -7.922], [0.002, 2.517, -7.176], [-2.519, 2.519, -7.178], [0.002, 7.554, -7.177], [2.517, 2.517, -7.178], [0.003, 5.035, -7.068], [-5.034, 5.036, -7.068], [-2.511, 5.036, -7.069], [2.522, 5.035, -7.069], [0.003, 6.309, -6.23], [0.001, 3.762, -6.231], [0.0, 8.798, -6.23], [0.001, 1.273, -6.23], [-2.516, 6.308, -6.231], [2.518, 6.309, -6.231], [-2.517, 3.764, -6.23], [2.52, 3.762, -6.231], [1.261, 6.31, -5.341], [1.261, 3.763, -5.343], [-1.258, 8.797, -5.344], [-1.257, 6.311, -5.342], [-1.257, 3.761, -5.343], [-1.259, 1.275, -5.344], [1.261, 1.274, -5.345], [1.26, 8.799, -5.344], [-3.777, 5.036, -4.457], [-1.259, 5.035, -4.456], [1.26, 5.037, -4.455], [3.776, 5.036, -4.459], [-1.26, 2.517, -4.446], [1.259, 7.556, -4.447], [1.258, 2.517, -4.447], [-1.259, 7.556, -4.445], [0.0, 0.0, -3.561], [0.0, 2.518, -3.561], [-2.518, 2.518, -3.561], [-2.518, 5.036, -3.561], [2.518, 2.518, -3.561], [2.518, 5.036, -3.561], [0.0, 5.036, -3.561], [0.0, 7.553, -3.561], [0.0, 1.259, -2.67], [0.0, 3.777, -2.67], [-2.518, 3.777, -2.67], [-2.518, 6.294, -2.67], [2.518, 3.777, -2.67], [2.518, 6.294, -2.67], [0.0, 6.294, -2.67], [0.0, 8.812, -2.67], [-3.777, 3.777, -1.78], [1.259, 1.259, -1.78], [-1.259, 1.259, -1.78], [-1.259, 3.777, -1.78], [-1.259, 6.294, -1.78], [3.777, 3.777, -1.78], [1.259, 3.777, -1.78], [1.259, 6.294, -1.78], [-3.777, 5.036, -0.89], [1.259, 2.518, -0.89], [-1.259, 2.518, -0.89], [-1.259, 5.036, -0.89], [-1.259, 7.553, -0.89], [3.777, 5.036, -0.89], [1.259, 5.036, -0.89], [1.259, 7.553, -0.89], [-2.518, 2.518, 0.0], [-2.518, 5.036, 0.0], [0.0, 0.0, 0.0], [0.0, 2.518, 0.0], [0.0, 5.036, 0.0], [0.0, 7.553, 0.0], [2.518, 2.518, 0.0], [2.518, 5.036, 0.0], [-2.518, 3.777, 0.89], [-2.518, 6.294, 0.89], [0.0, 1.259, 0.89], [0.0, 3.777, 0.89], [0.0, 6.294, 0.89], [0.0, 8.812, 0.89], [2.518, 3.777, 0.89], [2.518, 6.294, 0.89], [-1.259, 1.259, 1.78], [-1.259, 3.777, 1.78], [-3.777, 3.777, 1.78], [1.259, 1.259, 1.78], [1.259, 3.777, 1.78], [1.259, 6.294, 1.78], [-1.259, 6.294, 1.78], [3.777, 3.777, 1.78], [-1.259, 2.518, 2.67], [-1.259, 5.036, 2.67], [-3.777, 5.036, 2.67], [1.259, 2.518, 2.67], [1.259, 5.036, 2.67], [1.259, 7.553, 2.67], [-1.259, 7.553, 2.67], [3.777, 5.036, 2.67], [0.0, 0.0, 3.561], [0.0, 2.518, 3.561], [-2.518, 2.518, 3.561], [-2.518, 5.036, 3.561], [2.518, 2.518, 3.561], [2.518, 5.036, 3.561], [0.0, 5.036, 3.561], [0.0, 7.553, 3.561], [-2.519, 6.294, 4.446], [2.515, 6.295, 4.446], [2.517, 3.777, 4.445], [-2.519, 3.777, 4.446], [0.0, 8.812, 4.457], [-0.0, 1.259, 4.456], [-0.0, 6.294, 4.458], [0.0, 3.777, 4.457], [3.761, 6.296, 5.343], [1.273, 6.293, 5.347], [-1.275, 6.296, 5.344], [3.76, 3.777, 5.342], [-3.763, 6.295, 5.344], [-1.274, 3.776, 5.344], [-3.761, 3.777, 5.344], [1.274, 3.779, 5.346], [1.27, 5.036, 6.237], [-3.762, 5.036, 6.23], [-1.275, 2.518, 6.233], [1.273, 7.555, 6.231], [-1.277, 7.555, 6.231], [1.272, 2.518, 6.233], [-1.275, 5.036, 6.234], [3.761, 5.035, 6.233], [-0.002, 2.516, 7.068], [-0.002, 5.037, 7.076], [-0.002, 7.555, 7.064], [-5.034, 5.036, 7.068], [-2.518, 7.554, 7.179], [2.516, 7.555, 7.178], [-2.522, 5.034, 7.181], [2.516, 5.038, 7.182], [-0.001, 6.3, 7.922], [0.001, 1.258, 7.923], [0.0, 8.812, 7.923], [-0.002, 3.774, 7.923], [2.518, 3.776, 8.108], [-2.52, 6.295, 8.105], [2.516, 6.299, 8.109], [-2.522, 3.774, 8.109], [-1.17, 8.812, 8.916], [-1.17, 1.258, 8.912], [1.168, 6.298, 8.915], [-1.171, 6.298, 8.911], [1.168, 3.775, 8.915], [-1.172, 3.773, 8.915], [1.169, 1.257, 8.917], [1.167, 8.809, 8.922], [4.225, 5.036, 9.719], [-4.227, 5.035, 9.728], [0.804, 2.516, 9.726], [-0.813, 5.036, 9.716], [0.81, 7.551, 9.735], [0.808, 5.036, 9.723], [-0.818, 2.513, 9.725], [-0.809, 7.553, 9.721], [3.803, 5.032, 10.729], [1.231, 2.521, 10.735], [-1.235, 5.03, 10.726], [-3.797, 5.032, 10.735], [1.236, 7.55, 10.743], [-1.234, 2.51, 10.737], [-1.229, 7.562, 10.731], [1.234, 5.034, 10.731], [-2.208, 4.071, 14.254], [1.821, 6.086, 14.253], [-1.201, 7.092, 14.253], [4.842, 5.078, 14.251], [0.814, 3.065, 14.252], [-0.193, 5.078, 15.883], [0.813, 8.1, 15.883], [-1.199, 2.057, 15.882], [-3.216, 6.086, 15.882], [2.828, 4.071, 15.882], [0.814, 3.064, 17.653], [4.842, 5.078, 17.653], [-1.201, 7.092, 17.653], [-2.208, 4.071, 17.652], [1.821, 6.086, 17.652], [2.828, 4.071, 19.352], [-3.215, 6.085, 19.352], [0.814, 8.099, 19.352], [-0.193, 5.078, 19.352], [-1.2, 2.057, 19.352], [0.814, 3.064, 21.063], [4.842, 5.078, 21.064], [-1.2, 7.092, 21.064], [-2.208, 4.071, 21.063], [1.821, 6.085, 21.064], [2.828, 4.071, 22.774], [-3.215, 6.085, 22.773], [0.814, 8.099, 22.774], [-0.193, 5.078, 22.774], [-1.201, 2.057, 22.774], [0.814, 3.064, 24.469], [4.842, 5.078, 24.47], [-1.2, 7.092, 24.469], [-2.208, 4.071, 24.469], [1.821, 6.085, 24.47]]}}], "notes_on_the_results": {"notes": ["the search could add or remove atoms at the chemical potentials given, as if from a reservoir, and the interface energy includes what that gained; had the two crystals been their only source, with pure elements left over, the same cells would give 1.24 J/m², or less if those elements reacted in turn"]}, "run_times": ["structure search with the learned potential PET-MAD (245 atoms): 1,299 s on 16 vCPUs (AMD EPYC).", "r²SCAN relaxation in our DFT code (245 atoms): 349 s on 16 vCPUs (Intel Xeon).", "r²SCAN single point in our DFT code (245 atoms): 1,217 s on 16 vCPUs (Intel Xeon)."]}